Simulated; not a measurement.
{"property": "charge levels of a point defect", "host": "Hf₀.₅Zr₀.₅O₂ in hafnia's polar orthorhombic form, with Hf and Zr in alternate (001) planes", "formula": "HfZrO4", "space_group": "Pc", "defect": "Sr on a site of Hf", "symbol": "Sr_Hf", "method": "The defects' values and the gaps are calculated by DFT, and not measured. The main ones are the hybrid HSE06's, with PBE0's and r²SCAN's beside them where those were obtained. The program is the DFT code, a plane-wave PAW code, at 420 eV, with one mean-value k-point in each supercell. In every functional the cell is held at r²SCAN's lattice, and the host's sites and the distances between them are r²SCAN's. At each charge r²SCAN relaxed many starts in the small cell (sites, bonds made or broken, spins and random moves), and the best of those in the main cell. HSE06 then relaxed the best few at the charges that might be stable, with further starts where a carrier might settle on one atom. PBE0, whose gap is wider, relaxed HSE06's lowest states again. Charged cells have Kumagai and Oba's correction (Phys. Rev. B 89, 195205), by our own code, with the static permittivity. Band edges are the perfect crystal's in the same functional, a hybrid's from a coarse mesh plus r²SCAN's change to a fine one, and they aren't shifted to the measured gap. As a check of the size, r²SCAN's lowest structures were relaxed again in the large cell. There is no spin–orbit coupling, dispersion term or vibrational energy. Each run's spin is collinear and fixed. Open shells with no net spin were tried only on dangling bonds in a covalent crystal, or where some moments had turned over by themselves. Holes on separate anions were mostly tried only with parallel spins, so their net spin is undecided.", "known_error": "Against 60 measured levels of pairs, most of them in Si and none a deep one in an oxide, this method's HSE06 missed by 0.09 eV on average and by at most 0.42, so close levels or spins may be in the wrong order, and 14 of the 60 came out metastable or at or beyond a band's edge. Against 18 measured binding energies HSE06 missed by 0.21 eV on average and by at most 0.74, nearly always binding too strongly. Other functionals' values weren't checked against measurements. Levels in wide-gap oxides and nitrides are probably less sure, since they move with the share of exact exchange. The large cell moved about 95% of r²SCAN's levels and bindings by 0.09 eV or less, though it tends to move a layered host's further. Searching 61 defects again, with three times the random moves, found a lower state in HSE06 for 5 of them, by 0.2 to 0.5 eV, and at 7 of 183 stable charges.", "definitions": "Each charge has the lowest sites, shape and spin that were found for it, so a level may join states on unlike sites. Levels are thermodynamic. Stable charges, structures and unlabelled values are HSE06's. A level at or just beyond an edge is of a localised state, and may lie inside the real gap, above all where HSE06's is too narrow. Another functional's values are for the same charges, from its own valence band, and may lie outside its own gap. They're left out where no such state was obtained in it, or its lowest isn't counted. A state isn't counted if a carrier has over 30% of its weight spread on the far half of the atoms, so shallow, hydrogen-like levels are missing, and such a donor or acceptor shows as charged across the gap. Nor is one in which the host breaks down at an extreme charge, by joining its anions with more holes than the parts bring or by further atoms leaving their sites, though most that have a milder charge's shape do count, as do most pairs with v_O at +2. Such states weren't searched in full. A state's energy is its cell's less the perfect cell's, with its electrons exchanged at the valence band's top and no reservoir for its atoms. Its nearest atoms are in Å from its middle. An atom's moment is the spin in its share of the cell, which can be a neighbour's dangling bond's. A small v is a vacancy.", "notes_with_values_in_HSE06_unless_they_name_another_method": ["At charges of +5 and above the search is much less sure in this polar host. In HSE06, like defects in polar HfO₂ and Hf₀.₅Zr₀.₅O₂ differed there by up to 2 eV.", "Some of these results are doubtful; see the notes after them."], "band_gap_eV": {"HSE06": 5.58, "PBE0": 6.35, "r2SCAN": 4.47}, "stable_charges_in_HSE06": [2, 1, 0, -2], "charge_transition_levels": [{"transition": "(+2/+1)", "above_valence_band_eV": {"HSE06": 0.59, "PBE0": 0.97, "r2SCAN": 0.0, "r2SCAN_in_the_large_cell": 0.0}, "below_conduction_band_in_HSE06_eV": 4.99}, {"transition": "(+1/0)", "above_valence_band_eV": {"HSE06": 0.7, "PBE0": 1.08, "r2SCAN": 0.04, "r2SCAN_in_the_large_cell": 0.05}, "below_conduction_band_in_HSE06_eV": 4.89}, {"transition": "(0/-2)", "above_valence_band_eV": {"HSE06": 1.19, "PBE0": 1.57, "r2SCAN": 0.36, "r2SCAN_in_the_large_cell": 0.37}, "below_conduction_band_in_HSE06_eV": 4.4}], "levels_of_metastable_charges_between": [{"transition": "(0/-1)", "above_valence_band_eV": {"HSE06": 1.37, "PBE0": 1.74, "r2SCAN": 0.36, "r2SCAN_in_the_large_cell": 0.36}, "below_conduction_band_in_HSE06_eV": 4.22}, {"transition": "(-1/-2)", "above_valence_band_eV": {"HSE06": 1.01, "PBE0": 1.39, "r2SCAN": 0.37, "r2SCAN_in_the_large_cell": 0.39}, "below_conduction_band_in_HSE06_eV": 4.57}], "states": [{"method": "HSE06", "charge": 2, "stable_for_fermi_levels_eV": [0.0, 0.59], "net_spin_μB": 2, "structure": "One Sr lies on a 7-fold site of Hf, with 8 O at 2.36 to 2.86 Å. Of the host's other atoms, these have drawn together: O–O from 2.54 to 1.45 Å and Hf–O from 3.28 to 2.27 Å. Its largest moments, in μB, are 0.66 on O, 0.54 on O, 0.43 on O and 0.30 on O.", "energy_eV": {"HSE06": 12181.211}, "of_which_Kumagai_Oba_correction_eV": 0.042, "nearest_atoms": ["Sr 0.00 0.00 0.00", "O -1.38 -1.30 1.40", "O -1.59 -1.31 -1.30", "O 0.91 1.03 2.02", "O 1.30 -1.65 -1.28", "O 2.20 0.90 -0.77", "O 1.37 -1.58 1.41", "O -1.14 2.33 -0.76", "O -1.76 1.33 1.81", "O 3.13 1.49 1.89", "O 4.39 1.44 -0.63"], "next_state_found": {"method": "HSE06", "higher_by_eV": {"HSE06": 0.22}, "net_spin_μB": 2, "structure": "One Sr lies 0.37 Å from a 7-fold site of Hf, with 8 O at 2.34 to 2.75 Å. Of the host's other atoms, these have drawn together: O–O from 2.54 to 1.45 Å and Hf–O from 3.28 to 2.26 Å. Its largest moments, in μB, are 0.71 on O, 0.62 on O, 0.30 on O and 0.24 on O."}}, {"method": "HSE06", "charge": 1, "stable_for_fermi_levels_eV": [0.59, 0.7], "net_spin_μB": 1, "structure": "One Sr lies on a 7-fold site of Hf, with 8 O at 2.34 to 2.80 Å. Of the host's other atoms, these have drawn together: O–O from 2.54 to 1.45 Å and Hf–O from 3.28 to 2.28 Å. Its largest moments, in μB, are 0.68 on O and 0.28 on O.", "energy_eV": {"HSE06": 12181.802}, "of_which_Kumagai_Oba_correction_eV": -0.037, "nearest_atoms": ["Sr 0.00 0.00 0.00", "O -1.34 -1.31 1.40", "O 1.95 0.97 -0.89", "O -1.54 -1.32 -1.33", "O 0.95 1.01 2.02", "O 1.33 -1.66 -1.30", "O 1.43 -1.58 1.39", "O -1.08 2.35 -0.79", "O -1.70 1.33 1.78", "O 3.20 1.45 1.81"], "next_state_found": {"method": "HSE06", "higher_by_eV": {"HSE06": 0.18}, "net_spin_μB": 1, "structure": "One Sr lies on a 7-fold site of Hf, with 8 O at 2.32 to 2.97 Å. Of the host's other atoms, these have drawn together: O–Hf from 3.45 to 2.75 Å and O–O from 2.83 to 1.44 Å. Of the host's other atoms, these have drawn apart: Hf–O from 2.13 to 3.00 Å. Its largest moments, in μB, are 0.52 on O and 0.45 on O."}}, {"method": "HSE06", "charge": 0, "stable_for_fermi_levels_eV": [0.7, 1.19], "net_spin_μB": 0, "structure": "One Sr lies on a 7-fold site of Hf, with 8 O at 2.33 to 2.87 Å. Of the host's other atoms, these have drawn together: O–O from 2.54 to 1.45 Å and Hf–O from 3.28 to 2.32 Å.", "energy_eV": {"HSE06": 12182.497}, "of_which_Kumagai_Oba_correction_eV": 0, "nearest_atoms": ["Sr 0.00 0.00 0.00", "O -1.36 -1.33 1.35", "O 1.98 0.94 -0.89", "O 0.77 0.86 2.12", "O -1.54 -1.32 -1.37", "O 1.32 -1.67 -1.34", "O 1.43 -1.61 1.34", "O -1.08 2.30 -0.83", "O -1.81 1.35 1.78"], "next_state_found": {"method": "HSE06", "higher_by_eV": {"HSE06": 0.07}, "net_spin_μB": 0, "structure": "One Sr lies on a 7-fold site of Hf, with 7 O at 2.25 to 2.98 Å. Of the host's other atoms, these have drawn together: O–O from 2.72 to 1.46 Å."}}, {"method": "HSE06", "charge": -1, "stable_for_fermi_levels_eV": null, "net_spin_μB": 1, "structure": "One Sr lies on a 7-fold site of Hf, with 8 O at 2.32 to 3.06 Å. Its largest moments, in μB, are 0.60 on O and 0.35 on O.", "energy_eV": {"HSE06": 12183.863}, "of_which_Kumagai_Oba_correction_eV": 0.175}, {"method": "HSE06", "charge": -2, "stable_for_fermi_levels_eV": [1.19, 5.58], "net_spin_μB": 0, "structure": "One Sr lies on a 7-fold site of Hf, with 8 O at 2.26 to 3.08 Å.", "energy_eV": {"HSE06": 12184.871}, "of_which_Kumagai_Oba_correction_eV": 0.466, "nearest_atoms": ["Sr 0.00 0.00 0.00", "O -0.94 1.84 -0.91", "O -1.46 -1.19 1.35", "O 1.94 1.06 -0.91", "O 0.66 0.97 2.12", "O 1.27 -1.57 -1.39", "O 1.39 -1.51 1.34", "O -1.65 -1.21 -1.38"]}, {"method": "HSE06", "charge": -3, "stable_for_fermi_levels_eV": null, "net_spin_μB": 1, "structure": "One Sr lies on a 7-fold site of Hf, with 8 O at 2.31 to 3.01 Å. Of the host's other atoms, these have drawn together: Zr–O from 3.23 to 2.45 Å. Its largest moments, in μB, are 0.35 on Zr.", "energy_eV": {"HSE06": 12190.566}, "of_which_Kumagai_Oba_correction_eV": 0.861}, {"method": "HSE06", "charge": -4, "stable_for_fermi_levels_eV": null, "net_spin_μB": 0, "structure": "One Sr lies on a 7-fold site of Hf, with 8 O at 2.28 to 2.57 Å. Of the host's other atoms, these have drawn together: O–Hf from 3.45 to 2.88 Å.", "energy_eV": {"HSE06": 12196.089}, "of_which_Kumagai_Oba_correction_eV": 1.351}, {"method": "HSE06", "charge": -5, "stable_for_fermi_levels_eV": null, "net_spin_μB": 1, "structure": "One Sr lies on a 7-fold site of Hf, with 8 O at 2.29 to 2.56 Å. Of the host's other atoms, these have drawn together: Zr–Zr from 3.76 to 3.05 Å and O–Zr from 3.45 to 2.87 Å. Its largest moments, in μB, are 0.33 on Zr and 0.28 on Zr.", "energy_eV": {"HSE06": 12201.822}, "of_which_Kumagai_Oba_correction_eV": 2.008}], "search": {"charges_tried": [-6, -5, -4, -3, -2, -1, 0, 1, 2], "r2SCAN_relaxations_in_the_small_cell": 641, "r2SCAN_relaxations_in_the_main_cell": 56, "HSE06_relaxations": 52}, "host_crystal": {"lattice": "relaxed in r²SCAN", "primitive_cell_Å": ["0.0000 5.0513 0.0000", "-0.0078 0.0000 5.0786", "5.2656 0.0000 -0.0080"], "atoms_Å": ["Hf 0.1747 1.1744 0.0010", "Zr 5.1052 3.8692 2.5347", "Zr 2.4724 1.1821 2.5387", "Hf 2.8075 3.8769 -0.0031", "O 0.6838 2.1651 1.8207", "O 4.5383 2.8609 4.3656", "O 1.9054 2.1904 4.3696", "O 3.3166 2.8862 1.8166", "O 1.2180 4.8622 3.8199", "O 4.0558 0.1906 1.2611", "O 1.4230 4.8608 1.2651", "O 3.8508 0.1891 3.8159"], "static_permittivity_in_r2SCAN_xx_yy_zz": [20.5, 25.8, 24.5], "supercells": {"small": {"atoms": 96, "nearest_image_Å": 10.5}, "main": {"atoms": 144, "nearest_image_Å": 12.5, "matrix": [[-2, 1, -1], [1, -2, -1], [-1, -2, 1]], "k_point": [0.188, 0.187, -0.25]}, "large": {"atoms": 312, "nearest_image_Å": 16}}}, "notes_on_the_results": {"notes_with_values_in_HSE06_unless_they_name_another_method": ["Sr_Hf(+2) has more bonds between the host's anions than at -2, so its further holes may be held by the rearranged host as much as by the defect.", "Sr_Hf(+1) has more bonds between the host's anions than at -2, so its further holes may be held by the rearranged host as much as by the defect.", "Sr_Hf(+2) has a state in which atoms of the host have joined or left their sites to take the further holes, which isn't counted. It would lie under the less positive charges for a Fermi level below 0.96 eV. The state that is given lies 0.63 eV above it.", "In HSE06 the host traps a hole by itself, 0.34 eV from the band's edge, so a further one that a defect holds no more than 0.05 eV deeper isn't counted."]}, "run_times": ["search of many r²SCAN relaxations, four at a time, in the small cell, 9 runs (96 atoms): 1,540 to 6,144 s each on 16 vCPUs (AMD EPYC).", "r²SCAN relaxation, in the main cell, 57 runs: 73 to 492 s each on 8 vCPUs (AMD EPYC).", "HSE06 band edges, in the primitive cell (12 atoms): 27 s on 32 vCPUs (AMD EPYC).", "r²SCAN band edges, in the primitive cell, 2 runs (12 atoms): 9 to 48 s each on 32 vCPUs (AMD EPYC).", "HSE06 relaxation, in the main cell, 53 runs: 7 to 41 s each on one H100.", "r²SCAN relaxation, in the large cell: 78 s on 32 vCPUs (AMD EPYC).", "r²SCAN relaxation, in the large cell, 8 runs: 7 to 27 s each on one H100.", "PBE0 relaxation, in the main cell, 9 runs: 6 to 13 s each on one H100.", "PBE0 band edges, in the primitive cell (12 atoms): 24 s on 32 vCPUs (AMD EPYC)."]}